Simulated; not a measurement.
{"formula": "BaBe2Si2O7", "space_group": "Pmn2_1", "property": "point defect", "of": {"defect": "Al on Be's site"}, "method": {"name": "r²SCAN supercell at one k-point, searched from several starting structures in PBEsol, corrected for its size, and set against HSE06's band edges", "program": "VASP 6.6.1, with our DFT code for the band edges and the permittivity, and pydefect 0.10.1 for the correction"}, "notes": ["Charges from +1 to −3 were calculated, in a supercell of 96 atoms whose images lie 9.8 Å apart. There, at one mean-value k-point, away from Γ, VASP relaxed 21 defect structures with PBEsol, and then, with r²SCAN, the best at each charge that the defect held. A relaxation stops, often at its first step in the second functional, once it is predicted to gain under 4 meV more in the first or 8 meV in the second, and that gain is counted. One that runs out of steps may have up to 50 meV left. The size correction (after Kumagai and Oba) uses a static permittivity of 8.7 to 9.5 by axis.", "The remaining notes are on the crystal's structure and ground state.", "The gap in r²SCAN is typically 20 to 30% too narrow, by our tests."], "caution": "Some of these results are doubtful; see the notes after them.", "structure": {"cell": {"a": 11.648, "b": 4.918, "c": 4.675}, "sites": [["Ba", "2a", 0, 0.2027, 0], ["Be", "4b", 0.2491, 0.8308, 0.007], ["Si", "4b", 0.1285, 0.675, 0.5209], ["O", "2a", 0, 0.7751, 0.4093], ["O", "4b", 0.133, 0.7302, 0.8603], ["O", "4b", 0.1394, 0.3553, 0.4522], ["O", "4b", 0.2231, 0.8663, 0.3579]], "relaxed_in": "r²SCAN", "starting_structure": "a measured one from the Crystallography Open Database"}, "values": {"host_band_gap_eV": 7.64, "stable_charges": [1, -1, -3], "transition_levels": [{"charges": "+1/-1", "above_valence_band_eV": 6.28, "below_conduction_band_eV": 1.36}, {"charges": "-1/-3", "above_valence_band_eV": 7.44, "below_conduction_band_eV": 0.2}], "formation_energy_with_fermi_level_at_valence_band_top_eV": {"+1": -3.9, "0": 2.81, "-1": 8.66, "-2": 16.36, "-3": 23.54}, "formation_energy_with_fermi_level_in_mid_gap_eV": -0.08, "growth_for_these_energies": {"favours_the_defect": "most", "chemical_potentials_from_elements_at_0_K_eV": {"Al": -1.14, "Be": -1.18}, "in_equilibrium_with": ["elemental Si", "solid BaBeSiO₄ from our own calculations", "solid BeAl₂O₄ from the Materials Project", "solid BaAl₂Si₂O₈ from the Materials Project"]}, "capture_of_a_carrier": {"charge_before": -1, "captures": "hole", "zero_phonon_line_eV": 5.84, "relaxation_energy_eV": 3.19, "mean_phonon_energy_meV": 56, "huang_rhys_factor": 57.2, "classical_barrier_to_nonradiative_capture_eV": 0.55, "emission_peak_if_radiative_eV": 2.65, "emission_width_at_300_K_eV": 1.11}}, "ground_state": {"method": "r²SCAN", "program": "our DFT code", "energy_above_hull_meV_per_atom": 0, "magnetic_order": "none"}, "notes_on_the_results": {"notes": ["Aligned by the mean electrostatic potential, HSE06's valence-band top lies 0.85 eV below r²SCAN's, and its conduction-band bottom 0.18 eV above r²SCAN's, whose gap is 6.60 eV with the supercell's settings. Unless it is said below, a deep level stays put while those edges move, so its depth changes by that edge's shift.", "The level (+1/−1) takes more than one electron at once (negative U), and there the charge 0 lies 0.44 eV higher. The level (−1/−3) takes more than one electron at once (negative U), and there the charge −2 lies 0.26 eV higher.", "At a charge of +1, it has 4 O at 1.73 to 1.77 Å, where Be had 4 O at 1.59 to 1.68 Å. At a charge of −1, it has 4 O at 1.76 to 1.92 Å, where Be had 4 O at 1.59 to 1.68 Å, and lies 0.3 Å off the site, and one O atom has moved 1.3 Å off its site. At a charge of −3, it has 4 O at 1.83 to 2.00 Å, where Be had 4 O at 1.59 to 1.68 Å, and lies 0.4 Å off the site, and one O atom has moved 1.4 Å off its site.", "At a charge of −1 the defect can capture a hole from the valence-band top, which frees 5.84 eV. The atoms then move, by 8.3 amu^½ Å in mass-weighted distance, and give 3.19 eV to phonons, so the emission peaks at 2.65 eV. Of that relaxation, 0.42 eV is the correction for the cell's size, mostly for the ions' polarisation beyond it. The motion and its forces are only those within the cell. By the forces that set off that motion, the phonons' mean energy is 56 meV, and so the Huang–Rhys factor is 57. That makes the band 0.99 eV wide at half its height in the cold, and 1.11 eV at 300 K. The two states' parabolas cross 0.55 eV up, which is the classical barrier to capture without light. Any error in HSE06's gap passes into these energies. This capture is at the level (0/−1), 5.84 eV above the valence-band top and 1.80 eV below the conduction-band bottom. That isn't among the levels above, since the state at a charge of 0 misses being stable by 0.44 eV where it comes nearest. In that state, with one unpaired electron and 68% of the atoms' spin on two O, one Si and one Al, it has 4 O at 1.77 to 1.85 Å, where Be had 4 O at 1.59 to 1.68 Å. Stiff modes rule the phonons' mean energy, so the Huang–Rhys factor is a lower bound. The hole is taken from its band's edge, though by this method it first traps itself in this crystal, by 0.97 eV, which would lower the zero-phonon line by as much. In our tests in GaN, this method's emission peaks were 0.15 to 0.9 eV too low.", "That near the conduction-band bottom, and at so high a charge, (−1/−3) may not lie in the gap at all, given the error of the correction for the cell's size.", "O₂ is taken as no richer than at 1000 K and 1 bar, and all else is at 0 K. With the Fermi level less than 3.90 eV above the valence-band top its energy is below zero, so it would form until it had pushed the Fermi level back.", "By this method, the last electron at a charge of −3 is bound hardly more deeply, if at all, than one that traps itself in the perfect crystal, which gains 0.62 eV with its self-interaction avoided. So it may belong or pass to the host, and that charge may not be stable. This Al has its usual valence at a charge of +1, so at −3 the last electrons may be trapped on the host's atoms beside it. Only the nearest neighbours are listed, so longer bonds may be left out. HSE06 often makes so wide a gap too narrow, by a few tenths of an eV or, in the widest, by over 2 eV, so levels may lie further from one edge or both than is given, and one just inside the true gap may be missed. The edges' error also passes into the formation energies of charged states, and of those with a shallow or localised carrier."], "on_the_method": {"known_error": "Twenty donors' levels were 0.15 eV from measured ones on average, but the seven deeper than 0.1 eV were 0.4 off and the worst 1.4; formation energies were 0.5 eV off for Schottky and Frenkel pairs, nearly all in halides, and a like calculation of neutral oxygen vacancies was 0.8 eV off."}}, "run_times": {"this_property": ["Our DFT code, r²SCAN single point (24 atoms, 32 k-points): 13 s on 4 vCPUs (AMD EPYC).", "Our DFT code, HSE06 single point with band energies (24 atoms, 18 k-points, bands at 2 k-points): 61 s on 16 vCPUs (AMD EPYC).", "Our DFT code, r²SCAN single point with band energies (24 atoms, 72 k-points, bands at 4 k-points): 24 s on 4 vCPUs (AMD EPYC).", "Our DFT code, r²SCAN DFPT Γ-point phonons, permittivity and Born charges with their ground state (24 atoms, 32 k-points, further k-points of its own for the field's response): 42 s on 16 vCPUs (AMD EPYC).", "pydefect, finite-size charge corrections, 24 runs: 2 to 3 s each on 4 vCPUs, summing to 60 s.", "Its runs, timed or not, include those on the perfect crystal, and any on an element, but not those behind its hull of competing phases."]}}